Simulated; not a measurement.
{"formula": "PdZrF6", "space_group": "P-31c", "property": "phonon spectrum", "method": {"name": "harmonic phonons by finite displacements in r²SCAN", "program": "The DFT code for the forces and phonopy 4.13 for the interpolation, with our own scripts for the force constants and sums", "known_error": "In our tests of r²SCAN on magnetic insulators, mostly with a U, the highest optical frequency at Γ, without any longitudinal shift, was typically 1% from the measured one and at worst 35% (17 crystals), and the entropy, which lacks the spins' part, up to 22% too low (4)."}, "notes": ["The force constants are from frozen waves at 6 distinct wavevectors, on a superlattice that is at least 10 Å across.", "Its magnetic state has less symmetry than its space group, as has any distortion that comes with it, which can split modes, and where it makes two kinds of one named point, the softer is listed.", "The LO–TO splitting is from Born charges and ε∞ found by perturbation theory with PBEsol+U, on the crystal as relaxed in PBEsol+U, with a U of 3.5 eV on Pd, so the longitudinal modes and the highest frequency are less sure than the rest.", "The sums over the modes are given whether or not the crystal survives to each temperature, and leave out anharmonicity, thermal expansion and the spins' part.", "An instability between the calculated wavevectors could be missed, as could a weak one to a uniform strain.", "The Debye temperature is that of a Debye spectrum with the same mean frequency, and can lie far from the usual one, which rests on the sound waves.", "The dispersion's lines are in the reciprocal axes of the conventional cell, and run from Γ up to the wave that doubles the primitive cell. A point with * is interpolated, which is least sure for the lowest branches, and can make a real mode imaginary. At ζ = 0 the longitudinal modes have their shift for that direction. The moments make some equivalent directions unlike. Each line is only one of those, and its indices don't say which.", "The remaining notes are on the crystal's structure and ground state.", "r²SCAN can choose the wrong magnetic order, or give one to a crystal that really has none."], "caution": "The crystal's structure or ground state is in some doubt; see the notes after the results.", "values": {"has_imaginary_modes": false, "highest_frequency_cm-1": 624, "optical_frequencies_at_gamma_cm-1": [73, 73, 76, 76, 111, 113, 128, 128, 133, 133, 140, 140, 148, 157, 158, 166, 166, 167, 204, 212, 219, 253, 253, 265, 265, 267, 281, 284, 284, 284, 284, 290, 294, 455, 455, 464, 464, 464, 464, 467, 467, 468, 601, 606, 624], "frequencies_at_zone_boundary_cm-1": {"A": [45, 45, 45, 45, 64, 64, 102, 102, 103, 103, 139, 139, 139, 139, 140, 140, 163, 163, 163, 163, 203, 203, 218, 218, 260, 260, 260, 260, 269, 269, 284, 284, 284, 284, 299, 299, 458, 458, 458, 458, 467, 467, 467, 467, 604, 604, 624, 624], "M": [45, 56, 67, 70, 86, 88, 95, 105, 106, 112, 114, 122, 126, 130, 130, 136, 146, 173, 175, 177, 182, 190, 219, 222, 241, 244, 249, 262, 264, 276, 279, 285, 299, 302, 317, 319, 461, 464, 465, 466, 468, 469, 473, 476, 549, 590, 592, 598], "L": [61, 61, 70, 70, 82, 82, 98, 98, 105, 105, 120, 120, 126, 126, 136, 136, 155, 155, 176, 176, 191, 191, 218, 218, 239, 239, 260, 260, 267, 267, 291, 291, 297, 297, 317, 317, 463, 463, 465, 465, 469, 469, 474, 474, 570, 570, 595, 595]}, "dispersion_cm-1": {"(ζ, 0, 0)": {"ζ = 0": [0, 0, 0, 73, 76, 77, 77, 111, 113, 128, 133, 133, 135, 140, 143, 148, 157, 158, 166, 166, 167, 204, 212, 219, 253, 262, 265, 265, 267, 281, 284, 284, 284, 290, 294, 299, 455, 461, 464, 464, 464, 467, 467, 467, 596, 601, 606, 624], "ζ = 1/4*": [31, 46, 57, 73, 78, 82, 87, 98, 108, 119, 123, 129, 133, 139, 141, 146, 149, 161, 161, 174, 177, 192, 215, 222, 247, 251, 258, 262, 269, 276, 281, 283, 293, 299, 305, 313, 458, 460, 464, 464, 466, 468, 469, 473, 585, 596, 597, 603], "ζ = 1/2": [45, 56, 67, 70, 86, 88, 95, 105, 106, 112, 114, 122, 126, 130, 130, 136, 146, 173, 175, 177, 182, 190, 219, 222, 241, 244, 249, 262, 264, 276, 279, 285, 299, 302, 317, 319, 461, 464, 465, 466, 468, 469, 473, 476, 549, 590, 592, 598]}, "(ζ, ζ, 0)": {"ζ = 0": [0, 0, 0, 73, 76, 77, 77, 111, 113, 128, 133, 133, 135, 140, 143, 148, 157, 158, 166, 166, 167, 204, 212, 219, 253, 262, 265, 265, 267, 281, 284, 284, 284, 290, 294, 299, 455, 461, 464, 464, 464, 467, 467, 467, 596, 601, 606, 624], "ζ = 1/3*": [60, 74, 74, 76, 83, 83, 87, 97, 97, 107, 116, 116, 121, 121, 135, 135, 167, 173, 173, 186, 187, 187, 212, 215, 231, 235, 265, 267, 267, 275, 275, 289, 298, 298, 320, 320, 458, 459, 467, 470, 470, 472, 472, 472, 569, 569, 590, 596], "ζ = 1/2": [45, 56, 67, 70, 86, 88, 95, 105, 106, 112, 114, 122, 126, 130, 130, 136, 146, 173, 175, 177, 182, 190, 219, 222, 241, 244, 249, 262, 264, 276, 279, 285, 299, 302, 317, 319, 461, 464, 465, 466, 468, 469, 473, 476, 549, 590, 592, 598]}, "(0, 0, ζ)": {"ζ = 0": [0, 0, 0, 73, 73, 77, 77, 111, 113, 128, 128, 133, 133, 140, 140, 148, 157, 158, 166, 166, 200, 204, 212, 219, 253, 253, 265, 265, 267, 281, 284, 284, 284, 284, 290, 302, 455, 455, 464, 464, 464, 465, 467, 467, 601, 606, 623, 624], "ζ = 1/4*": [24, 24, 33, 61, 61, 88, 88, 90, 117, 118, 128, 137, 137, 140, 140, 146, 159, 159, 166, 166, 201, 204, 214, 219, 255, 255, 264, 264, 267, 276, 284, 284, 284, 284, 294, 301, 456, 456, 461, 461, 466, 466, 467, 467, 602, 606, 623, 624], "ζ = 1/2": [45, 45, 45, 45, 64, 64, 102, 102, 103, 103, 139, 139, 139, 139, 140, 140, 163, 163, 163, 163, 203, 203, 218, 218, 260, 260, 260, 260, 269, 269, 284, 284, 284, 284, 299, 299, 458, 458, 458, 458, 467, 467, 467, 467, 604, 604, 624, 624]}}, "density_of_states": {"bin_width_cm-1": 40, "percent_of_modes": [1, 9, 13, 13, 10, 6, 12, 11, 1, 0, 0, 16, 0, 0, 7, 1]}, "mean_frequency_cm-1": 260, "mean_frequency_by_element_cm-1": {"Pd": 159, "Zr": 231, "F": 282}, "debye_temperature_of_the_mean_frequency_K": 499, "widest_gap_cm-1": 128, "branch_groups": [{"branches": 24, "range_cm-1": [0, 224], "kinetic_energy_percent": {"F": 67, "Pd": 18, "Zr": 14}}, {"branches": 12, "range_cm-1": [231, 327], "kinetic_energy_percent": {"F": 78, "Pd": 13}}, {"branches": 8, "range_cm-1": [455, 483], "kinetic_energy_percent": {"F": 86, "Zr": 14}}, {"branches": 4, "range_cm-1": [549, 624], "kinetic_energy_percent": {"F": 91}}], "zero_point_energy_meV_per_atom": 48.4, "vibrational_free_energy_meV_per_atom": {"50 K": 48, "100 K": 45, "200 K": 31, "298 K": 7, "600 K": -104, "1000 K": -309}, "vibrational_entropy_J_per_K_mol_atoms": {"50 K": 2.7, "100 K": 8.4, "200 K": 18.8, "298 K": 26.8, "600 K": 42.7, "1000 K": 55.1}, "isochoric_heat_capacity_J_per_K_mol_atoms": {"50 K": 5.2, "100 K": 11.5, "200 K": 18.4, "298 K": 21.3, "600 K": 23.9, "1000 K": 24.5}, "isochoric_specific_heat_at_298_K_J_per_g_K": 0.546, "mean_on_site_force_constant_N_per_m": {"Pd": 219, "Zr": 440, "F": 119}, "rms_displacement_along_one_axis_at_298_K_Å": {"Pd": 0.098, "Zr": 0.095, "F": 0.135}, "rms_displacement_along_one_axis_at_0_K_Å": {"Pd": 0.039, "Zr": 0.038, "F": 0.069}, "rms_displacement_by_axis_at_298_K_Å": {"Pd": {"c": 0.093, "perpendicular to c": 0.101}, "Zr": {"c": 0.088, "perpendicular to c": 0.098}, "F": {"c": 0.139, "perpendicular to c": 0.133}}}, "structure": {"cell": {"a": 5.169, "c": 10.053}, "sites": [["Pd", "2c", "1/3", "2/3", 0.25], ["Zr", "2b", 0, 0, 0], ["F", "12i", 0.0135, 0.3226, 0.1181]], "relaxed_in": "r²SCAN", "starting_structure": "a calculated one from the Alexandria database"}, "ground_state": {"method": "r²SCAN", "program": "dft", "energy_above_hull_meV_per_atom": 47, "magnetic_order": "antiferromagnetic"}, "notes_on_the_results": {"notes": ["The optical frequencies at Γ are without the shift of the longitudinal modes, which takes none above the highest.", "The zone's boundary is listed only where a wave doubles the cell. The softest mode there has 47% of its kinetic energy on F, 28% on Pd and 25% on Zr, and moves the atoms mostly perpendicular to c. F moves furthest.", "The forces are those of its calculated antiferromagnetic order at 0 K.", "The remaining notes are on the crystal's structure and ground state.", "Another structure of this formula, one from the Materials Project in space group R-3, lies 7 meV per atom below the crystal.", "Without a U, the gap in r²SCAN of a compound with moments on an open d shell can be several times too narrow."]}, "run_times": {"this_property": ["r²SCAN single point, 120 runs (spin-polarised): from 25 s (32 atoms, 32 k-points) to 3.1 min (64 atoms, 16 k-points) on 16 vCPUs, summing to 2.6 h.", "PBEsol+U single point (32 atoms, 24 k-points, spin-polarised): 53 s on 4 vCPUs (Intel Xeon).", "PBEsol+U single point (32 atoms, 90 k-points, spin-polarised): 41 s on 16 vCPUs (Intel Xeon).", "PBEsol+U relaxation (32 atoms, 24 k-points, spin-polarised, 6 steps): 32 s on 16 vCPUs (Intel Xeon).", "PBEsol+U single point with band energies, 2 runs (32 atoms, 90 k-points, spin-polarised): 33 s (bands at 28 k-points) and 84 s (bands at 76 k-points) on 16 vCPUs.", "PBEsol+U DFPT permittivity and Born charges with their ground state (32 atoms, 45 k-points, further k-points of its own for the field's response, spin-polarised): 2.8 min on 16 vCPUs (Intel Xeon).", "phonopy, phonon spectrum and thermal properties from given force constants (16 atoms): 7 s on 4 vCPUs (AMD EPYC).", "phonopy, phonon density of states from given force constants (16 atoms): 4 s on 4 vCPUs (AMD EPYC).", "phonopy, phonon dispersion from given force constants (16 atoms): 2 s on 4 vCPUs (AMD EPYC).", "Together these used 44 vCPU-hours."]}}